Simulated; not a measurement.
{"formula": "Na5Ce3Se8", "space_group": "R-3m", "property": "plasma frequency and Fermi velocity", "method": {"name": "r²SCAN+rVV10", "program": "The DFT code and BoltzTraP2 26.3.1", "known_error": "In our tests on 28 metals, its plasma frequencies missed the measured ones by 13% in the median and were mostly too high, most of all in the magnets Fe and FeSn, at 1.7 and 2.6 times the measured."}, "notes": ["BoltzTraP2 interpolated the bands from 417 irreducible k-points. The sums over the Fermi surface are at 300 K, without spin–orbit coupling. The plasma frequency is Drude's, unscreened. All electrons are taken to have one mean free path λ, which isn't calculated. Correlations that make electrons heavier are left out.", "These are the figures of the magnetic order that is given, and can change much with that order.", "Where Ce's 4f states lie at the Fermi level, their correlation can make the real velocity and plasma frequency far lower.", "The remaining notes are on the crystal's structure and ground state.", "r²SCAN leaves the 4f electron of trivalent Ce at the Fermi level, which can make an insulator a metal. A partly filled 4f shell has several states in r²SCAN, and a calculation can end in one that is up to 0.1 eV per atom above the lowest.", "r²SCAN+rVV10 can give a metal moments that are too large, or that the real one lacks, and can choose the wrong order."], "caution": "Some of these results are doubtful; see the notes after them.", "values": {"plasma_frequency_eV": 0.12, "rms_fermi_velocity_1e5_m_per_s": 0.1, "resistivity_times_mean_free_path_1e-16_ohm_m2": 419, "lowest_plasma_frequency_eV": 0.01, "highest_plasma_frequency_eV": 0.14, "resistivity_times_mean_free_path_along_best_axis_1e-16_ohm_m2": 283, "resistivity_times_mean_free_path_along_worst_axis_1e-16_ohm_m2": null, "spin_polarisation_of_current_percent": 100}, "structure": {"cell": {"a": 8.441, "c": 20.347}, "sites": [["Na", "3a", 0, 0, 0], ["Na", "3b", 0, 0, 0.5], ["Na", "9d", 0.5, 0, 0.5], ["Ce", "9e", 0.5, 0, 0], ["Se", "6c", 0, 0, 0.2533], ["Se", "18h", 0.1609, 0.8391, 0.589]], "relaxed_in": "r²SCAN+rVV10", "starting_structure": "a calculated one from the Alexandria database"}, "ground_state": {"method": "r²SCAN+rVV10", "program": "dft", "energy_above_hull_meV_per_atom": 15, "magnetic_order": "ferromagnetic", "kind_of_order_is_decided_in_this_method": false}, "notes_on_the_results": {"notes": ["The plasma frequency is 0.14 eV in the ab plane and 0.01 along c, with a root mean square of 0.12.", "The resistivity times λ is 283 × 10⁻¹⁶ Ω m² in the ab plane and 12000 along c, with a harmonic mean of 419. A product of over 999 isn't given as a value, since it is only rough, and the k-mesh's noise can make it far too low.", "The mean plasma frequency is 0.12 eV for the majority spin and 0.00 eV for the minority spin, which add in squares. In these sums the two spins have 1.34 and 0.00 states per eV and atom. With one relaxation time, the current's spin polarisation is 100%, in favour of the majority spin.", "A plasma frequency under 0.2 eV may be mostly the k-mesh's noise.", "The remaining notes are on the crystal's structure and ground state.", "The magnetic order is undecided, since the lowest states are too close to rank with confidence."]}, "run_times": {"this_property": ["r²SCAN+rVV10 single point with band energies, 7 runs (16 atoms, 6×6×6 k-mesh, spin-polarised): from 21 s (bands at 32 k-points) to 3.1 min (bands at 320 k-points) on 16 vCPUs, summing to 11 min.", "BoltzTraP2, band interpolation and Boltzmann transport, 4 runs (16 atoms, 6 bands): from 2 s (32 irreducible k-points) to 3 s (417 irreducible k-points) on 4 vCPUs (AMD EPYC), summing to 10 s.", "Together these used 3.0 vCPU-hours."]}}